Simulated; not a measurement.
{"material": "amorphous Si₅₇Ge₂₀Y₁₃B₁₀ oxide", "family": "silicate glasses and oxynitrides", "design": {"base": "Si", "second": "Ge", "second_percent": 20, "third": "B", "third_percent": 10, "fourth": "Y", "fourth_percent": 13, "nitrogen": 0}, "nominal_atomic_percent": {"B": 3.47, "Ge": 6.93, "O": 65.34, "Si": 19.76, "Y": 4.51}, "method": "One cell of this glass, which learned potentials quenched from the melt and DFT then relaxed. One cell's values scatter about the glass's. Springs kept the hot anions from pairing. So fast a quench leaves more disorder than a real glass has, and the composition may really crystallise or unmix. VASP then calculated the cells in r²SCAN+rVV10 at one k-point, without spin. A cell counts as relaxed if no force is over 0.15 eV/Å. A learned potential proposes how the ions follow a strain or a field, and directions in which it slides are pinned. That can leave one cell's modulus a fifth too high. The moduli are Voigt's averages, an upper bound. Neighbours are counted within 1.32 times the cation's usual distance to its three nearest anions, and their means are over the cations. The mean bond length averages each kind of bond's median. The formation energy is from the elements' crystals and molecules, whose runs had their own cutoff and k-meshes, with no correction. The electrons' responses are plain r²SCAN's. The spectrum is of independent electrons on a finer mesh, with the empty bands raised by HSE06's shift. Tauc's line is fitted where α is 30,000 to 200,000 per cm, and no gap is given where it ends well below the cells' lowest transitions. The index is at 633 nm, from ε∞ in a finite field, with that spectrum's dispersion.", "check_against_measurements": {"summary": "Against measurements on dense films and bulk glasses of oxides and oxynitrides, this method's mean error, and its root-mean-square error in a change, were: density 1% low and 5% (45 cases); Young's modulus 18% low and 21% (29 cases); index 1% high and 3% (34 cases); dielectric constant κ 3% low and 37% (76 cases); Tauc gap 13% low and 23% (31 cases, and 1 with no value). Over amorphous materials of all sorts, they were 1% high and 2% for 50 bond lengths, and 1% high and 13% for 53 coordination numbers. No formation energy or thermal conductivity was compared.", "properties": {"density": {"bar": "met", "least_change_taken_as_resolved": "12%"}, "Young's modulus": {"bar": "missed, with an error in a change of 21% (23% among films), against a bar of 11% and 64% for predicting no change", "least_change_taken_as_resolved": "26%"}, "refractive index": {"bar": "missed, with an error in a change of 4.1% among films, against a bar of 3.5% and 19% for predicting no change", "least_change_taken_as_resolved": "7%"}, "dielectric constant κ": {"bar": "missed, with an error in a change of 37% (45% among films), against a bar of 15% and 90% for predicting no change", "least_change_taken_as_resolved": "57%"}, "Tauc gap": {"bar": "missed, with an error in a change of 23%, against a bar of 9% and 39% for predicting no change", "least_change_taken_as_resolved": "26%"}, "mean bond length": {"bar": "missed, with an error in a change of 2.7% among films, against a bar of 2% and 22% for predicting no change", "least_change_taken_as_resolved": "4%"}, "mean coordination number": {"bar": "missed, with an error in a change of 13% (15% among films), against a bar of 10% and 69% for predicting no change", "least_change_taken_as_resolved": "17%"}}}, "atoms_in_the_cell": {"B": 4, "Ge": 7, "O": 66, "Si": 20, "Y": 4}, "density_g_per_cm3": 2.913, "youngs_modulus_gpa": 66.29, "mean_coordination": 4.2, "mean_bond_length_angstrom": 1.762, "formation_energy_ev_per_atom": -2.742, "static_dielectric_constant": 5.542, "refractive_index": 1.57, "tauc_gap_ev": 5.934, "bulk_modulus_gpa": 44.988, "shear_modulus_gpa": 26.423, "electronic_dielectric_constant": 2.43, "hse06_gap_between_levels_at_gamma_ev": 4.811, "failures": [], "structure_from_the_learned_potential": {"cubic_cell_side_angstrom": 11.313, "positions_angstrom": {"B": [[9.92, 4.078, 9.629], [8.444, 9.075, 2.867], [6.425, 8.155, 9.043], [3.625, 4.259, 9.98]], "Ge": [[5.444, 10.697, 10.505], [4.299, 6.273, 8.239], [4.431, 7.712, 2.661], [6.844, 3.416, 5.674], [9.71, 4.473, 6.767], [2.697, 1.384, 10.143], [10.494, 7.474, 3.711]], "O": [[0.723, 7.798, 2.86], [10.076, 3.75, 8.307], [3.976, 2.639, 3.142], [6.249, 0.076, 3.13], [5.055, 4.693, 1.904], [6.731, 0.541, 10.898], [6.377, 7.515, 5.637], [4.449, 6.613, 3.981], [10.754, 1.966, 4.208], [10.767, 3.67, 10.573], [7.744, 9.652, 1.804], [9.094, 6.052, 6.838], [5.848, 3.079, 7.076], [3.969, 0.189, 10.077], [0.967, 10.131, 1.754], [5.916, 2.608, 9.543], [8.309, 5.29, 1.341], [1.551, 0.783, 11.306], [9.614, 8.802, 10.616], [8.467, 10.668, 9.056], [7.588, 10.226, 6.616], [9.615, 8.441, 2.453], [8.621, 1.26, 2.97], [6.364, 5.341, 10.991], [6.122, 4.861, 4.998], [5.962, 0.35, 8.131], [8.775, 4.854, 9.977], [1.278, 5.622, 9.379], [4.946, 7.124, 1.111], [3.753, 5.201, 11.008], [5.782, 9.233, 9.62], [2.071, 1.526, 8.557], [3.922, 9.319, 5.66], [8.03, 9.086, 4.139], [9.973, 3.531, 2.261], [10.858, 1.072, 1.699], [1.661, 9.83, 4.368], [2.973, 3.118, 10.42], [1.693, 7.17, 0.03], [1.822, 2.91, 4.556], [9.831, 5.864, 3.516], [3.053, 8.688, 2.376], [11.145, 4.148, 5.787], [4.04, 4.591, 8.744], [7.609, 3.032, 0.155], [5.225, 10.157, 0.853], [1.789, 3.633, 1.922], [0.854, 8.414, 9.334], [3.203, 7.407, 8.959], [6.764, 1.747, 5.002], [1.422, 8.852, 6.793], [10.088, 8.889, 7.935], [7.931, 1.569, 7.798], [6.565, 2.768, 2.72], [5.837, 6.993, 8.682], [2.385, 11.265, 6.457], [8.547, 3.545, 5.789], [5.568, 8.988, 3.09], [0.442, 1.697, 6.546], [10.816, 5.915, 1.124], [4.289, 6.105, 6.52], [7.775, 8.204, 8.711], [5.092, 2.326, 0.693], [2.021, 1.07, 2.626], [10.48, 8.088, 5.263], [0.431, 10.839, 8.162]], "Si": [[7.59, 11.265, 7.837], [0.409, 9.225, 8.001], [6.232, 10.109, 2.087], [6.36, 1.984, 8.128], [6.372, 2.118, 11.017], [5.058, 5.604, 0.583], [10.058, 2.002, 2.768], [5.364, 6.28, 5.318], [1.312, 0.687, 7.421], [2.405, 9.768, 5.833], [1.79, 7.084, 9.717], [9.027, 9.155, 9.214], [1.037, 0.485, 1.502], [2.34, 2.646, 3.035], [0.387, 2.718, 5.29], [1.634, 9.157, 2.931], [9.756, 5.123, 2.057], [5.109, 3.11, 2.132], [7.825, 4.647, 11.248], [7.111, 1.452, 3.455]], "Y": [[1.107, 4.702, 0.102], [11.126, 8.095, 0.596], [8.606, 7.978, 6.284], [5.975, 9.671, 5.204]]}}, "structure_relaxed_by_dft": {"cubic_cell_side_angstrom": 11.291, "positions_angstrom": {"B": [[9.911, 4.057, 9.609], [8.435, 9.064, 2.851], [6.409, 8.121, 9.014], [3.613, 4.25, 9.955]], "Ge": [[5.432, 10.668, 10.456], [4.292, 6.249, 8.217], [4.43, 7.71, 2.641], [6.813, 3.411, 5.663], [9.689, 4.465, 6.75], [2.69, 1.384, 10.118], [10.486, 7.46, 3.71]], "O": [[0.74, 7.767, 2.86], [10.071, 3.732, 8.283], [3.98, 2.629, 3.158], [6.231, 0.097, 3.096], [5.034, 4.691, 1.891], [6.725, 0.528, 10.871], [6.366, 7.515, 5.626], [4.442, 6.609, 3.961], [10.739, 1.963, 4.192], [10.752, 3.649, 10.562], [7.735, 9.64, 1.786], [9.07, 6.044, 6.835], [5.807, 3.073, 7.06], [3.95, 0.179, 10.032], [0.954, 10.107, 1.751], [5.886, 2.599, 9.536], [8.279, 5.289, 1.336], [1.551, 0.774, 11.285], [9.588, 8.786, 10.608], [8.461, 10.656, 9.042], [7.591, 10.224, 6.597], [9.61, 8.423, 2.444], [8.602, 1.253, 2.963], [6.346, 5.32, 10.952], [6.115, 4.862, 4.973], [5.95, 0.341, 8.126], [8.76, 4.835, 9.95], [1.29, 5.596, 9.379], [4.948, 7.125, 1.09], [3.738, 5.203, 10.976], [5.75, 9.193, 9.579], [2.068, 1.552, 8.531], [3.92, 9.306, 5.646], [8.024, 9.077, 4.127], [9.94, 3.527, 2.256], [10.836, 1.075, 1.686], [1.648, 9.811, 4.364], [2.964, 3.114, 10.414], [1.709, 7.151, 0.052], [1.828, 2.886, 4.572], [9.787, 5.861, 3.521], [3.055, 8.694, 2.359], [11.121, 4.15, 5.762], [4.034, 4.567, 8.717], [7.599, 3.019, 0.158], [5.21, 10.129, 0.831], [1.788, 3.609, 1.938], [0.853, 8.386, 9.336], [3.204, 7.392, 8.94], [6.741, 1.737, 4.997], [1.428, 8.837, 6.793], [10.077, 8.871, 7.926], [7.907, 1.591, 7.791], [6.566, 2.797, 2.733], [5.841, 6.945, 8.661], [2.366, 11.254, 6.439], [8.52, 3.537, 5.78], [5.565, 8.983, 3.082], [0.402, 1.689, 6.545], [10.796, 5.9, 1.134], [4.271, 6.098, 6.496], [7.763, 8.19, 8.685], [5.087, 2.301, 0.715], [2.022, 1.054, 2.629], [10.477, 8.073, 5.265], [0.444, 10.82, 8.177]], "Si": [[7.59, 11.258, 7.823], [0.417, 9.205, 8.001], [6.219, 10.098, 2.065], [6.327, 1.985, 8.115], [6.362, 2.103, 11.004], [5.045, 5.602, 0.569], [10.035, 1.997, 2.758], [5.352, 6.28, 5.299], [1.301, 0.695, 7.413], [2.401, 9.753, 5.824], [1.801, 7.062, 9.715], [9.012, 9.138, 9.198], [1.033, 0.478, 1.5], [2.345, 2.624, 3.052], [0.382, 2.71, 5.288], [1.634, 9.138, 2.926], [9.722, 5.117, 2.063], [5.103, 3.111, 2.142], [7.805, 4.634, 11.219], [7.096, 1.459, 3.447]], "Y": [[1.108, 4.674, 0.126], [11.11, 8.071, 0.588], [8.587, 7.972, 6.265], [5.964, 9.677, 5.193]]}}, "run_times": ["melt and quench on the learned potential PET-MAD-S 1.6 (with VASP's single points, to correct its pressure), 6 runs (101 atoms): 5,992 to 9,638 s each on 4 vCPUs (AMD EPYC).", "r²SCAN+rVV10 relaxation in VASP, 6 runs (101 atoms): 306 to 2,700 s each on 16 vCPUs (AMD EPYC).", "r²SCAN response to a field in VASP, 4 runs (101 atoms): 1,033 to 2,033 s each on 16 vCPUs (AMD EPYC, Intel Xeon).", "r²SCAN response to a field in VASP (again, by damped steps, as the Born charges had missed their sum rule), 3 runs (101 atoms): 2,103 to 2,533 s each on 16 vCPUs (AMD EPYC).", "r²SCAN+rVV10 force constants in VASP, 4 runs (101 atoms): 723 to 1,238 s each on 16 vCPUs (AMD EPYC).", "r²SCAN+rVV10 elastic constants in VASP, 6 runs (101 atoms): 1,068 to 3,556 s each on 16 vCPUs (AMD EPYC).", "HSE06 levels in VASP, 4 runs (101 atoms): 182 to 276 s each on 16 vCPUs (AMD EPYC).", "r²SCAN optical spectrum in VASP, 4 runs (101 atoms): 666 to 1,011 s each on 16 vCPUs (AMD EPYC, Intel Xeon)."]}